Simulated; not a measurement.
{"formula": "MnH2S2", "space_group": "C2/m", "property": "relaxed structure and formation energy", "method": {"name": "r²SCAN+rVV10", "program": "dft", "known_error": "On layered crystals in our tests, it missed measured formation enthalpies by 0.08 eV per atom and volumes by 1.9% on average. Its competing phases and elements may have used any of our builds. Put on one zero, their energies agreed within 0.13 meV per atom in nine of ten, but about one magnetic run in fifty ended in another state."}, "notes": ["The hull is built from a list of measured and predicted phases of these elements, in the same method. Most of those were relaxed by a learned potential and then loosely by DFT, which in a few left the potential's cell as it was.", "In our tests the cohesive energies of 22 transition metals missed by 0.4 eV per atom on average, and a compound carries its elements' errors in proportion.", "The formation energy leaves out zero-point energy, which matters with so much hydrogen.", "Our list of phases has no other structure of this formula, so none was compared.", "A non-collinear magnetic order, of which none was calculated, may be lower.", "Its gap is called direct or indirect in the zone of the magnetic cell, which is 4 times as large as the crystal's primitive cell and folds its bands.", "Without a U, the gap in r²SCAN+rVV10 of a compound with moments on an open d shell can be several times too narrow.", "r²SCAN+rVV10 can choose the wrong magnetic order, or give one to a crystal that really has none."], "caution": "Some of these results are doubtful; see the notes after them.", "values": {"formation_energy_eV_per_atom": -0.467, "energy_above_hull_meV_per_atom": 79, "cohesive_energy_eV_per_atom": 3.32, "band_gap_eV": 0.59, "gap_is_direct": true, "least_direct_gap_eV": 0.59, "density_g_per_cm3": 2.51, "volume_Å3_per_atom": 16.05, "magnetic_order": "antiferromagnetic", "kind_of_order_is_decided_in_this_method": true, "net_moment_μB_per_formula_unit": 0.0, "dimensions_of_bonding": 2, "is_polar": false, "nearest_neighbours_Å": {"H–H": 0.75, "Mn–S": 2.33}, "neighbours": {"Mn": "6 S at 2.33 Å [MnS₆ octahedron]", "H": "1 H at 0.75 Å", "S": "3 Mn at 2.33 Å"}, "shortest_distances_of_other_pairs_Å": {"Mn–Mn": 3.32}, "lowest_mixture_of_other_formulas": [{"formula": "H2S", "space_group": "Pbcm", "share_of_atoms": 0.6, "formation_energy_eV_per_atom": -0.175, "structure_is_from": "the Materials Project"}, {"formula": "MnS", "space_group": "F-43m", "share_of_atoms": 0.4, "formation_energy_eV_per_atom": -1.103, "structure_is_from": "the Materials Project"}], "energy_above_that_mixture_meV_per_atom": 79}, "structure": {"cell": {"a": 5.735, "b": 3.338, "c": 8.382, "beta": 90.98}, "sites": [["Mn", "2a", 0, 0, 0], ["H", "4i", 0.0511, 0, 0.5281], ["S", "4i", 0.3306, 0, 0.8419]], "relaxed_in": "r²SCAN+rVV10", "before_relaxation": {"source": "a calculated one from the Alexandria database", "space_group": "C2/m", "cell": {"a": 5.744, "b": 3.32, "c": 8.917, "beta": 94.91}, "sites": [["Mn", "2a", 0, 0, 0], ["H", "4i", 0.0508, 0, 0.5295], ["S", "4i", 0.3136, 0, 0.85]]}}, "notes_on_the_results": {"notes": ["DFT reaches this structure both by itself and after a learned potential has taken the relaxation's first steps. No distortion of lower symmetry was looked for, except any that an order of spins or orbitals brings, so the crystal may be unstable against one.", "Through its 6 S, Mn shares edges with 6 Mn.", "The strongest bonds, judged by their lengths, form layers and separate H₂ groups, and the shortest contact between those is H–H at 2.87 Å. That joins two of one kind of part, and not parts of different kinds.", "The formation energy is relative to antiferromagnetic δ-Mn (lower in r²SCAN+rVV10 than its usual form), H₂ molecules and orthorhombic S₈.", "The MnS in the mixture lies 13 meV per atom below its usual form, which is in space group Fm-3m (COD 9008675).", "In its magnetic order, a distortion shifts atoms by up to 0.03 Å, which is averaged out in the structure that is given."]}, "run_times": {"relaxation_and_ground_state": ["The learned potential PET-OMat, first guess at the structure, which DFT may not use (5 atoms): 9 s on 4 vCPUs (Intel Xeon).", "r²SCAN+rVV10 single point, 8 runs (5 atoms): from 6 s (243 k-points, light settings) to 15 s (98 k-points, spin-polarised) on 4 vCPUs (Intel Xeon), summing to 75 s.", "r²SCAN+rVV10 single point, 17 runs (spin-polarised): from 4 s (10 atoms, 120 k-points, light settings) to 16 s (10 atoms, 288 k-points, light settings) on 16 vCPUs, summing to 2.3 min.", "r²SCAN+rVV10 relaxation, 10 runs (spin-polarised): from 5 s (5 atoms, 120 k-points, 2 steps) to 40 s (20 atoms, 144 k-points, 2 steps) on 16 vCPUs (Intel Xeon), summing to 3.0 min.", "r²SCAN+rVV10 relaxation (5 atoms, 98 k-points, spin-polarised, 7 steps): 23 s on 4 vCPUs (Intel Xeon).", "r²SCAN+rVV10 single point with band energies, 2 runs (20 atoms, 144 k-points, spin-polarised): 27 s (bands at 17 k-points) and 29 s (bands at 140 k-points) on 16 vCPUs (Intel Xeon).", "Together these used 1.8 vCPU-hours."]}}